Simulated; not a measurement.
{"film": "amorphous GeSe₂", "gas": "H₂O", "bond": "Se–Se", "reaction": "Se–Se + H₂O → Se–OH + H–Se", "method": "Plane-wave PAW DFT in VASP 6.6.1, at Γ, in fixed periodic cells with one molecule and no spin. The learned potential PET-MAD, with D3(BJ), proposed paths from each bond's roomiest sides, chose the bonds that DFT repeats, and chose the optimiser's steps. r²SCAN+rVV10 converged every minimum and saddle on its own forces at 400 eV, and relaxed down both sides of each saddle. Vibrations, and the energies that an outcome or a doubt quotes, are also at those settings. The other energies are single points at those structures, at 600 eV and with harder PAW datasets for most non-metals, in r²SCAN+rVV10, r²SCAN, rev-vdW-DF2 and PBE0-D3(BJ), of which the last three may prefer other structures. The top and the products were also tried as a triplet and with opposed spins, in r²SCAN+rVV10.", "cells": "The film is modelled by 6 periodic cells, with no surface, which were chosen from 10 for a low energy and a wide gap. First a learned NEP potential quenched them from the melt at a median of about 0.5 K/ps under 0.3 GPa, and the learned PET-MAD-S 1.6 annealed those. r²SCAN, in an earlier build of our DFT code, then aged each by keeping whichever of over 100 local disturbances lowered it, and r²SCAN+rVV10 relaxed it to zero stress. This record uses 5 of them, with their atoms relaxed again in VASP.", "atoms_in_a_cell": {"Ge": 34, "Se": 68}, "check_against_measurements": "These reactions missed our check against the literature, which is thin, and covers only H₂O and H₂ at Si–O, Ge–O, Si–Si and Si–N. With zero-point energies, r²SCAN+rVV10's lowest energies of reaction were 0.5 to 1.6 eV under four measured enthalpies, in silica, a sodium silicate and amorphous silicon, with one sign right. That mean error of 1.1 eV, or 530% of their size, misses both our first mark of 35% and the looser 0.3 eV that replaced it. Looking afterwards, we found each measured value between our lowest and typical ones, so these quickly made cells' most strained bonds are probably weaker than those that such measurements see. Only two of three measured orders were right, as H₂ came out harder to free from silicon than from its nitride. Two barriers met their mark of 25% on average, which says little: H₂'s release from silicon was 36% too high, and SiO₂'s typical barrier for H₂O matched a value that a model only extrapolates from the growth of cracks.", "known_errors": "In 14 such reactions of small molecules, all four functionals put the top too low against CCSD(T), by 0.16 to 0.23 eV on average (12 to 18%). So their agreement doesn't bound the error, and a rate may be 10³ to 10⁴ times too high at 25 °C, though tunnelling would raise the true one. Their energies of reaction were 0.03 to 0.05 eV off (4 to 8%). At 26 bonds in films, none of them a sulphide or selenide, our second DFT code agreed in r²SCAN+rVV10 to about 0.01 eV (1 to 2%). So did a 2×2×2 mesh, but for In₂O₃ and silicon's Si–Si, where it was 0.05 to 0.08 eV higher (3 to 13%). The search can miss the molecule's lowest pose near a bond, which leaves a barrier too low. The rest is by the learned potential. In a cell twice as wide, tops moved by 0.05 eV on average (3%) and products by 0.08 eV (13%), mostly down. The choice of random bonds leaves a typical value unsure by about 0.2 eV (11% of a top, and 27% of an energy of reaction), and a lowest value depends on these cells' few most strained bonds. In eight cases of silicon's compounds with no metal, a search with twice the effort moved no lowest or median top or energy of reaction by over 0.07 eV (7% of their mean size).", "definitions": "The molecule H–Y splits across one of the film's bonds M–X, to give M–Y and X–H. Here M is Se, X is Se, and Y is the molecule's O. Energies over the free gas include the strain of making room in a cell of fixed volume, which a surface would spare, and which can outweigh the bonds' own energies in a dense film or for a large molecule. The molecule reacts alone, inside the film. A second molecule, a surface, a charge or a radical can lower the barrier greatly. Other reactions, as where H goes to an atom that isn't bonded to M, weren't searched, and may be easier or end lower. These products too may lie lower once they have moved further apart. The top is the path's highest saddle, and the barrier counts from the lowest minimum found before it, which is usually the intact molecule near the bond or bound to M. Its way through the film to that minimum isn't included, and may be the slower step. The potential also proposed other forms of the molecule and of the products near the path's two ends, and the ways between those and the path weren't followed. The energy of reaction is that of the products' lowest form found. Where the film relaxed lower once the gas was taken away, energies count from that. Rates are for one bond, by harmonic transition-state theory, with no tunnelling or back reaction. Only the molecule, M, X and X's own H vibrate, none more softly than 60 cm⁻¹. A prefactor goes with the barrier as given, and so holds the zero-point term. The rate at 1 bar is the rate once there times the chance that a molecule is there, in equilibrium with an ideal gas, and free energies have each gas at 1 bar. The film needn't last at these temperatures.", "search": "The cells have 32 such bonds, counting each from both ends. The potential searched 30 at random, and 2 more whose tops or products were their cell's lowest in a quicker look at the rest. At the random ones it found a saddle at 18, products that didn't last at 8, no path at 3 and other bonds reacting too or instead at 1. Those counts aren't DFT's.", "summary_eV": {"the lowest top over the free gas": {"r²SCAN+rVV10": 1.27, "r²SCAN": 1.47, "rev-vdW-DF2": 1.31, "PBE0-D3(BJ)": 1.35}, "the barrier at the bond with the lowest top": {"r²SCAN+rVV10": 1.28, "r²SCAN": 1.29, "rev-vdW-DF2": 1.28, "PBE0-D3(BJ)": 1.31}, "the lowest energy of reaction": {"r²SCAN+rVV10": 0.78, "r²SCAN": 0.98, "rev-vdW-DF2": 0.78, "PBE0-D3(BJ)": 0.86, "note": "A rearrangement of the film's own is taken out of it. M and X stay bonded."}, "a typical top over the free gas": {"r²SCAN+rVV10": 2.09, "r²SCAN": 2.29, "rev-vdW-DF2": 1.78, "PBE0-D3(BJ)": 2.29, "note": "It's over 3 bonds. The potential found a path of this reaction's own at only 18 of 30 random bonds. A doubt at one of them: The path's stretches weren't all joined by saddles' own descents, so it may have a further hump."}, "a typical barrier": {"r²SCAN+rVV10": 2.56, "r²SCAN": 2.59, "rev-vdW-DF2": 2.22, "PBE0-D3(BJ)": 2.71, "note": "It's over 3 bonds. The potential found a path of this reaction's own at only 18 of 30 random bonds. A doubt at one of them: The path's stretches weren't all joined by saddles' own descents, so it may have a further hump."}, "a typical energy of reaction": {"r²SCAN+rVV10": 1.09, "r²SCAN": 1.27, "rev-vdW-DF2": 1.06, "PBE0-D3(BJ)": 1.18, "note": "It's over 3 bonds. The potential found a path of this reaction's own at only 18 of 30 random bonds."}}, "methods_agree_on": {"the sign of the lowest energy of reaction": true, "the sign of a typical energy of reaction": true, "the order of the bonds' tops": false, "the order of their energies of reaction": true}, "bonds": [{"cell": 1, "atoms_M_and_X": [51, 59], "chosen_for": "low products", "outcome": "The path has one saddle. The products' lowest form is 0.43 eV under the path's own end. By its atoms' positions, the film at the products is in another of this cell's known forms, which with no gas lies 0.18 eV under this bond's reference, so that energy counts from that form. The steps' energies, and any difference from the path's start or end, don't allow for that. M and X stay bonded in the products.", "over_the_free_gas_and_the_bare_film_eV": {"before the top": {"r²SCAN+rVV10": -0.48, "r²SCAN": -0.31, "rev-vdW-DF2": -0.44, "PBE0-D3(BJ)": -0.43}, "top": {"r²SCAN+rVV10": 1.67, "r²SCAN": 1.87, "rev-vdW-DF2": 1.47, "PBE0-D3(BJ)": 1.91}, "products": {"r²SCAN+rVV10": 0.78, "r²SCAN": 0.98, "rev-vdW-DF2": 0.78, "PBE0-D3(BJ)": 0.86}}, "barrier_eV": {"r²SCAN+rVV10": 2.15, "r²SCAN": 2.18, "rev-vdW-DF2": 1.91, "PBE0-D3(BJ)": 2.34}, "r²SCAN+rVV10": {"zero-point_energies_to_add_eV": {"before the top": 0.06, "top": 0.04, "products": 0.0}, "top's_imaginary_wavenumber_with_the_rest_of_the_film_held_per_cm": 188, "bare_film": {"M's_neighbours_Å": "Ge 2.38, Se 2.41", "X's_neighbours_Å": "Ge 2.39, Se 2.41", "angles_at_X_from_M_degrees": [96], "distances_Å": {"M–X": 2.41}, "Bader_charges": {"M": -0.33, "X": -0.24}, "gap_at_Γ_eV": {"r²SCAN+rVV10": 1.29, "PBE0-D3(BJ)": 2.59}}, "before the top": {"distances_Å": {"M–X": 2.41, "M–Y": 3.23, "Y–H": 0.97, "X–H": 3.88}, "Bader_charges": {"M": -0.34, "X": -0.24, "Y": -1.25, "H": 0.6}, "Y's_neighbours_Å": "H 0.97, H 0.97", "gap_at_Γ_eV": {"r²SCAN+rVV10": 1.39, "PBE0-D3(BJ)": 2.6}}, "top": {"distances_Å": {"M–X": 3.32, "M–Y": 2.15, "Y–H": 1.01, "X–H": 2.2}, "Bader_charges": {"M": -0.02, "X": -0.58, "Y": -1.14, "H": 0.62}, "gap_at_Γ_eV": {"r²SCAN+rVV10": 0.57, "PBE0-D3(BJ)": 1.71}}, "products": {"distances_Å": {"M–X": 2.88, "M–Y": 1.88, "Y–H": 5.3, "X–H": 1.48}, "Bader_charges": {"M": 0.18, "X": -0.13, "Y": -1.11, "H": -0.05}, "Y's_neighbours_Å": "H 0.98, Se 1.88", "gap_at_Γ_eV": {"r²SCAN+rVV10": 1.33, "PBE0-D3(BJ)": 2.55}}, "atoms_about_M_at_the_top_Å": "Se(M) 0.00 0.00 0.00; O(Y) 0.47 0.43 -2.05; Ge -2.11 0.97 0.52; H(H) 0.16 1.39 -2.08; H -0.12 -0.13 -2.60; Se(X) -0.01 3.21 -0.86; Ge 2.09 3.46 -1.75", "rates": {"25 °C": {"log10_prefactor_per_s": 12.8, "log10_rate_once_there_per_s": -23.6, "log10_rate_at_1_bar_per_s": -23.7, "its_range_over_the_methods": [-27.3, -19.9], "free_energy_of_reaction_eV": 1.21}, "400 °C": {"log10_prefactor_per_s": 12.5, "log10_rate_once_there_per_s": -3.6, "log10_rate_at_1_bar_per_s": -7.1, "its_range_over_the_methods": [-8.9, -5.6], "free_energy_of_reaction_eV": 1.79}, "900 °C": {"log10_prefactor_per_s": 12.3, "log10_rate_once_there_per_s": 3.1, "log10_rate_at_1_bar_per_s": -1.5, "its_range_over_the_methods": [-2.5, -0.6], "free_energy_of_reaction_eV": 2.51}}}}, {"cell": 1, "atoms_M_and_X": [61, 73], "chosen_for": "being typical", "outcome": "The path has one saddle.", "over_the_free_gas_and_the_bare_film_eV": {"before the top": {"r²SCAN+rVV10": -0.48, "r²SCAN": -0.3, "rev-vdW-DF2": -0.45, "PBE0-D3(BJ)": -0.43}, "top": {"r²SCAN+rVV10": 1.86, "r²SCAN": 2.07, "rev-vdW-DF2": 1.68, "PBE0-D3(BJ)": 1.99}, "products": {"r²SCAN+rVV10": 1.05, "r²SCAN": 1.22, "rev-vdW-DF2": 1.03, "PBE0-D3(BJ)": 1.15}}, "barrier_eV": {"r²SCAN+rVV10": 2.33, "r²SCAN": 2.37, "rev-vdW-DF2": 2.13, "PBE0-D3(BJ)": 2.42}, "r²SCAN+rVV10": {"zero-point_energies_to_add_eV": {"before the top": 0.06, "top": -0.06, "products": -0.02}, "top's_imaginary_wavenumber_with_the_rest_of_the_film_held_per_cm": 548, "film_relaxed_lower_by_eV": 0.18, "bare_film": {"M's_neighbours_Å": "Se 2.34, Ge 2.38", "X's_neighbours_Å": "Se 2.34, Ge 2.39", "angles_at_X_from_M_degrees": [98], "distances_Å": {"M–X": 2.34}, "Bader_charges": {"M": -0.23, "X": -0.19}, "gap_at_Γ_eV": {"r²SCAN+rVV10": 1.25, "PBE0-D3(BJ)": 2.58}}, "before the top": {"distances_Å": {"M–X": 2.34, "M–Y": 3.26, "Y–H": 0.97, "X–H": 5.54}, "Bader_charges": {"M": -0.21, "X": -0.19, "Y": -1.25, "H": 0.61}, "Y's_neighbours_Å": "H 0.97, H 0.97", "gap_at_Γ_eV": {"r²SCAN+rVV10": 1.24, "PBE0-D3(BJ)": 2.57}}, "top": {"distances_Å": {"M–X": 3.21, "M–Y": 1.98, "Y–H": 1.33, "X–H": 1.66}, "Bader_charges": {"M": 0.14, "X": -0.48, "Y": -1.08, "H": 0.33}, "other_bonds_changed": {"parted": {"Ge–Se": 1}}, "gap_at_Γ_eV": {"r²SCAN+rVV10": 1.15, "PBE0-D3(BJ)": 2.44}}, "products": {"distances_Å": {"M–X": 3.09, "M–Y": 1.85, "Y–H": 4.77, "X–H": 1.51}, "Bader_charges": {"M": 0.22, "X": -0.22, "Y": -1.08, "H": 0.02}, "Y's_neighbours_Å": "H 0.98, Se 1.85", "gap_at_Γ_eV": {"r²SCAN+rVV10": 1.22, "PBE0-D3(BJ)": 2.57}}, "atoms_about_M_at_the_top_Å": "Se(M) 0.00 0.00 0.00; O(Y) -1.31 1.20 -0.88; H(H) -2.28 0.61 -0.19; Ge 0.24 -1.14 -2.12; H -1.11 2.10 -0.56; Se 1.89 -1.06 1.79; Se(X) -3.10 -0.56 0.66; Ge -4.90 0.60 -0.11", "rates": {"25 °C": {"log10_prefactor_per_s": 13.6, "log10_rate_once_there_per_s": -25.9, "log10_rate_at_1_bar_per_s": -26.0, "its_range_over_the_methods": [-28.7, -22.6], "free_energy_of_reaction_eV": 1.45}, "400 °C": {"log10_prefactor_per_s": 12.2, "log10_rate_once_there_per_s": -5.3, "log10_rate_at_1_bar_per_s": -8.5, "its_range_over_the_methods": [-10.0, -7.1], "free_energy_of_reaction_eV": 2.0}, "900 °C": {"log10_prefactor_per_s": 11.7, "log10_rate_once_there_per_s": 1.7, "log10_rate_at_1_bar_per_s": -2.5, "its_range_over_the_methods": [-3.4, -1.7], "free_energy_of_reaction_eV": 2.68}}}}, {"cell": 2, "atoms_M_and_X": [72, 41], "chosen_for": "a low top", "outcome": "The path has 3 saddles. With the rest of the film held, the reacting atoms have no unstable vibration at the top, so their softest stands in for it, and any rate is rougher.", "over_the_free_gas_and_the_bare_film_eV": {"before the top": {"r²SCAN+rVV10": 0.0, "r²SCAN": 0.18, "rev-vdW-DF2": 0.03, "PBE0-D3(BJ)": 0.04}, "top": {"r²SCAN+rVV10": 1.27, "r²SCAN": 1.47, "rev-vdW-DF2": 1.31, "PBE0-D3(BJ)": 1.35}, "products": {"r²SCAN+rVV10": 0.92, "r²SCAN": 1.09, "rev-vdW-DF2": 1.01, "PBE0-D3(BJ)": 0.93}}, "barrier_eV": {"r²SCAN+rVV10": 1.28, "r²SCAN": 1.29, "rev-vdW-DF2": 1.28, "PBE0-D3(BJ)": 1.31}, "r²SCAN+rVV10": {"zero-point_energies_to_add_eV": {"before the top": 0.07, "top": 0.03, "products": 0.0}, "each_step's_start,_saddle_and_end_over_the_path's_start,_at_the_search's_settings,_eV": [[0.0, 0.83, 0.68], [0.68, 1.24, 1.17], [1.17, 1.19, 0.9]], "bare_film": {"M's_neighbours_Å": "Ge 2.40, Se 2.41", "X's_neighbours_Å": "Se 2.41, Ge 2.43", "angles_at_X_from_M_degrees": [96], "distances_Å": {"M–X": 2.41}, "Bader_charges": {"M": -0.25, "X": -0.23}, "gap_at_Γ_eV": {"r²SCAN+rVV10": 1.28, "PBE0-D3(BJ)": 2.39}}, "before the top": {"distances_Å": {"M–X": 2.43, "M–Y": 3.1, "Y–H": 0.97, "X–H": 2.44}, "Bader_charges": {"M": -0.26, "X": -0.27, "Y": -1.25, "H": 0.59}, "Y's_neighbours_Å": "H 0.97, H 0.97", "gap_at_Γ_eV": {"r²SCAN+rVV10": 1.27, "PBE0-D3(BJ)": 2.38}}, "top": {"distances_Å": {"M–X": 3.75, "M–Y": 2.01, "Y–H": 1.03, "X–H": 2.1}, "Bader_charges": {"M": 0.1, "X": -0.63, "Y": -1.16, "H": 0.61}, "gap_at_Γ_eV": {"r²SCAN+rVV10": 0.66, "PBE0-D3(BJ)": 1.82}}, "products": {"distances_Å": {"M–X": 3.76, "M–Y": 1.81, "Y–H": 2.21, "X–H": 1.47}, "Bader_charges": {"M": 0.25, "X": -0.16, "Y": -1.09, "H": 0.0}, "Y's_neighbours_Å": "H 0.99, Se 1.81", "other_bonds_changed": {"made": {"Ge–Se": 1}}, "gap_at_Γ_eV": {"r²SCAN+rVV10": 1.41, "PBE0-D3(BJ)": 2.53}}, "atoms_about_M_at_the_top_Å": "Se(M) 0.00 0.00 0.00; O(Y) -1.68 0.69 -0.87; Ge -0.13 0.90 2.24; H(H) -2.46 0.17 -0.44; H -1.78 1.69 -0.86; Se(X) -3.45 -1.30 0.67; Ge -2.12 -3.12 0.04; Ge -6.12 -1.46 0.23", "rates": {"25 °C": {"log10_prefactor_per_s": 12.2, "log10_rate_once_there_per_s": -9.4, "log10_rate_at_1_bar_per_s": -17.2, "its_range_over_the_methods": [-20.4, -17.2], "free_energy_of_reaction_eV": 1.35}, "400 °C": {"log10_prefactor_per_s": 11.6, "log10_rate_once_there_per_s": 2.0, "log10_rate_at_1_bar_per_s": -5.2, "its_range_over_the_methods": [-6.7, -5.2], "free_energy_of_reaction_eV": 1.92}, "900 °C": {"log10_prefactor_per_s": 11.3, "log10_rate_once_there_per_s": 5.8, "log10_rate_at_1_bar_per_s": -1.0, "its_range_over_the_methods": [-1.8, -1.0], "free_energy_of_reaction_eV": 2.63}}}}, {"cell": 3, "atoms_M_and_X": [58, 65], "chosen_for": "being typical", "outcome": "The path has 2 saddles. The barrier counts from another minimum of the molecule's, which lies 0.09 eV under the path's start. The products' lowest form is 0.09 eV under the path's own end.", "over_the_free_gas_and_the_bare_film_eV": {"before the top": {"r²SCAN+rVV10": -0.46, "r²SCAN": -0.29, "rev-vdW-DF2": -0.42, "PBE0-D3(BJ)": -0.42}, "top": {"r²SCAN+rVV10": 2.19, "r²SCAN": 2.38, "rev-vdW-DF2": 1.86, "PBE0-D3(BJ)": 2.47}, "products": {"r²SCAN+rVV10": 0.97, "r²SCAN": 1.16, "rev-vdW-DF2": 0.97, "PBE0-D3(BJ)": 1.04}}, "barrier_eV": {"r²SCAN+rVV10": 2.65, "r²SCAN": 2.67, "rev-vdW-DF2": 2.29, "PBE0-D3(BJ)": 2.89}, "r²SCAN+rVV10": {"zero-point_energies_to_add_eV": {"before the top": 0.05, "top": -0.06, "products": -0.02}, "top's_imaginary_wavenumber_with_the_rest_of_the_film_held_per_cm": 274, "each_step's_start,_saddle_and_end_over_the_path's_start,_at_the_search's_settings,_eV": [[0.0, 2.52, 2.42], [2.41, 2.44, 1.4]], "bare_film": {"M's_neighbours_Å": "Se 2.31, Ge 2.45", "X's_neighbours_Å": "Se 2.31, Ge 2.40", "angles_at_X_from_M_degrees": [108], "distances_Å": {"M–X": 2.31}, "Bader_charges": {"M": -0.2, "X": -0.17}, "gap_at_Γ_eV": {"r²SCAN+rVV10": 1.04, "PBE0-D3(BJ)": 2.25}}, "before the top": {"distances_Å": {"M–X": 2.31, "M–Y": 3.26, "Y–H": 0.97, "X–H": 4.55}, "Bader_charges": {"M": -0.16, "X": -0.16, "Y": -1.24, "H": 0.61}, "Y's_neighbours_Å": "H 0.97, H 0.97", "gap_at_Γ_eV": {"r²SCAN+rVV10": 1.03, "PBE0-D3(BJ)": 2.24}}, "top": {"distances_Å": {"M–X": 2.39, "M–Y": 2.07, "Y–H": 1.94, "X–H": 1.52}, "Bader_charges": {"M": 0.27, "X": 0.09, "Y": -1.1, "H": 0.1}, "gap_at_Γ_eV": {"r²SCAN+rVV10": 0.89, "PBE0-D3(BJ)": 2.09}}, "products": {"distances_Å": {"M–X": 3.3, "M–Y": 1.82, "Y–H": 5.34, "X–H": 1.49}, "Bader_charges": {"M": 0.24, "X": -0.15, "Y": -1.1, "H": -0.04}, "Y's_neighbours_Å": "H 0.98, Se 1.82", "gap_at_Γ_eV": {"r²SCAN+rVV10": 1.07, "PBE0-D3(BJ)": 2.29}}, "atoms_about_M_at_the_top_Å": "Se(M) 0.00 0.00 0.00; O(Y) 0.93 1.20 1.40; Se(X) 1.14 -1.70 1.24; H 0.21 1.72 1.81; H(H) 1.38 -0.52 2.16; Ge -0.96 -1.99 -1.50; Ge 3.59 -1.58 0.68; Se 2.70 0.05 4.46", "rates": {"25 °C": {"log10_prefactor_per_s": 13.6, "log10_rate_once_there_per_s": -31.1, "log10_rate_at_1_bar_per_s": -31.2, "its_range_over_the_methods": [-35.5, -25.2], "free_energy_of_reaction_eV": 1.37}, "400 °C": {"log10_prefactor_per_s": 12.5, "log10_rate_once_there_per_s": -7.4, "log10_rate_at_1_bar_per_s": -10.2, "its_range_over_the_methods": [-12.3, -7.7], "free_energy_of_reaction_eV": 1.93}, "900 °C": {"log10_prefactor_per_s": 12.1, "log10_rate_once_there_per_s": 0.7, "log10_rate_at_1_bar_per_s": -3.1, "its_range_over_the_methods": [-4.3, -1.7], "free_energy_of_reaction_eV": 2.61}}}, "doubts": ["Some of these results are doubtful; see the notes after them."], "notes_on_the_results": {"doubts": ["The path's stretches weren't all joined by saddles' own descents, so it may have a further hump."]}}, {"cell": 4, "atoms_M_and_X": [67, 96], "chosen_for": "a low top", "outcome": "The path has 2 saddles. The products' lowest form is 0.24 eV under the path's own end.", "over_the_free_gas_and_the_bare_film_eV": {"before the top": {"r²SCAN+rVV10": -0.31, "r²SCAN": -0.12, "rev-vdW-DF2": -0.23, "PBE0-D3(BJ)": -0.29}, "top": {"r²SCAN+rVV10": 1.34, "r²SCAN": 1.54, "rev-vdW-DF2": 1.36, "PBE0-D3(BJ)": 1.46}, "products": {"r²SCAN+rVV10": 1.02, "r²SCAN": 1.21, "rev-vdW-DF2": 1.12, "PBE0-D3(BJ)": 1.15}}, "barrier_eV": {"r²SCAN+rVV10": 1.65, "r²SCAN": 1.66, "rev-vdW-DF2": 1.59, "PBE0-D3(BJ)": 1.75}, "r²SCAN+rVV10": {"zero-point_energies_to_add_eV": {"before the top": 0.07, "top": -0.07, "products": -0.01}, "top's_imaginary_wavenumber_with_the_rest_of_the_film_held_per_cm": 338, "each_step's_start,_saddle_and_end_over_the_path's_start,_at_the_search's_settings,_eV": [[0.0, 1.06, 0.88], [0.88, 1.62, 1.54]], "bare_film": {"M's_neighbours_Å": "Ge 2.39, Se 2.40", "X's_neighbours_Å": "Ge 2.36, Se 2.40", "angles_at_X_from_M_degrees": [94], "distances_Å": {"M–X": 2.4}, "Bader_charges": {"M": -0.17, "X": -0.29}, "gap_at_Γ_eV": {"r²SCAN+rVV10": 1.17, "PBE0-D3(BJ)": 2.36}}, "before the top": {"distances_Å": {"M–X": 2.4, "M–Y": 3.33, "Y–H": 0.97, "X–H": 3.82}, "Bader_charges": {"M": -0.19, "X": -0.29, "Y": -1.27, "H": 0.61}, "Y's_neighbours_Å": "H 0.97, H 0.97", "gap_at_Γ_eV": {"r²SCAN+rVV10": 1.17, "PBE0-D3(BJ)": 2.36}}, "top": {"distances_Å": {"M–X": 4.38, "M–Y": 2.0, "Y–H": 1.51, "X–H": 1.57}, "Bader_charges": {"M": 0.1, "X": -0.37, "Y": -1.14, "H": 0.23}, "gap_at_Γ_eV": {"r²SCAN+rVV10": 1.19, "PBE0-D3(BJ)": 2.38}}, "products": {"distances_Å": {"M–X": 4.86, "M–Y": 2.22, "Y–H": 3.95, "X–H": 1.48}, "Bader_charges": {"M": 0.0, "X": -0.21, "Y": -1.2, "H": -0.03}, "Y's_neighbours_Å": "H 0.97, Ge 1.95", "other_bonds_changed": {"made": {"Ge–O(Y)": 1}}, "gap_at_Γ_eV": {"r²SCAN+rVV10": 1.25, "PBE0-D3(BJ)": 2.44}}, "atoms_about_M_at_the_top_Å": "Se(M) 0.00 0.00 0.00; O(Y) -1.62 -1.15 0.20; Ge 1.29 -2.03 -0.08; H -2.29 -0.60 0.66; Se 2.08 1.64 -0.36; H(H) -2.03 -2.08 -0.91; Ge -1.65 -3.99 0.72; Se(X) -2.10 -3.53 -1.52; Se -3.37 -2.85 1.90", "rates": {"25 °C": {"log10_prefactor_per_s": 14.7, "log10_rate_once_there_per_s": -13.2, "log10_rate_at_1_bar_per_s": -16.2, "its_range_over_the_methods": [-19.6, -16.2], "free_energy_of_reaction_eV": 1.43}, "400 °C": {"log10_prefactor_per_s": 13.4, "log10_rate_once_there_per_s": 1.0, "log10_rate_at_1_bar_per_s": -4.4, "its_range_over_the_methods": [-5.8, -4.4], "free_energy_of_reaction_eV": 1.98}, "900 °C": {"log10_prefactor_per_s": 12.9, "log10_rate_once_there_per_s": 5.9, "log10_rate_at_1_bar_per_s": -0.1, "its_range_over_the_methods": [-0.9, -0.1], "free_energy_of_reaction_eV": 2.67}}}, "doubts": ["Some of these results are doubtful; see the notes after them."], "notes_on_the_results": {"doubts": ["The path's own end is only 0.08 eV under its top, so the way on to the products' lowest form may pass higher."]}}, {"cell": 4, "atoms_M_and_X": [71, 44], "chosen_for": "being typical", "outcome": "The path has 2 saddles. With the rest of the film held, the reacting atoms have no unstable vibration at the top, so their softest stands in for it, and any rate is rougher.", "over_the_free_gas_and_the_bare_film_eV": {"before the top": {"r²SCAN+rVV10": -0.49, "r²SCAN": -0.3, "rev-vdW-DF2": -0.45, "PBE0-D3(BJ)": -0.41}, "top": {"r²SCAN+rVV10": 2.21, "r²SCAN": 2.43, "rev-vdW-DF2": 1.79, "PBE0-D3(BJ)": 2.42}, "products": {"r²SCAN+rVV10": 1.24, "r²SCAN": 1.44, "rev-vdW-DF2": 1.19, "PBE0-D3(BJ)": 1.34}}, "barrier_eV": {"r²SCAN+rVV10": 2.7, "r²SCAN": 2.73, "rev-vdW-DF2": 2.25, "PBE0-D3(BJ)": 2.83}, "r²SCAN+rVV10": {"zero-point_energies_to_add_eV": {"before the top": 0.06, "top": -0.01, "products": 0.0}, "each_step's_start,_saddle_and_end_over_the_path's_start,_at_the_search's_settings,_eV": [[0.0, 2.65, 2.48], [2.48, 2.67, 1.73]], "bare_film": {"M's_neighbours_Å": "Se 2.36, Ge 2.39", "X's_neighbours_Å": "Ge 2.36, Se 2.36", "angles_at_X_from_M_degrees": [98], "distances_Å": {"M–X": 2.36}, "Bader_charges": {"M": -0.23, "X": -0.23}, "gap_at_Γ_eV": {"r²SCAN+rVV10": 1.17, "PBE0-D3(BJ)": 2.36}}, "before the top": {"distances_Å": {"M–X": 2.37, "M–Y": 3.57, "Y–H": 0.97, "X–H": 2.65}, "Bader_charges": {"M": -0.25, "X": -0.25, "Y": -1.24, "H": 0.61}, "Y's_neighbours_Å": "H 0.97, H 0.97", "gap_at_Γ_eV": {"r²SCAN+rVV10": 1.19, "PBE0-D3(BJ)": 2.38}}, "top": {"distances_Å": {"M–X": 3.1, "M–Y": 1.8, "Y–H": 3.24, "X–H": 1.48}, "Bader_charges": {"M": 0.56, "X": -0.15, "Y": -1.08, "H": -0.03}, "other_bonds_changed": {"made": {"Se(M)–Se": 1}}, "gap_at_Γ_eV": {"r²SCAN+rVV10": 1.05, "PBE0-D3(BJ)": 2.19}}, "products": {"distances_Å": {"M–X": 3.6, "M–Y": 1.85, "Y–H": 4.31, "X–H": 1.48}, "Bader_charges": {"M": 0.23, "X": -0.12, "Y": -1.1, "H": -0.06}, "Y's_neighbours_Å": "H 0.98, Se 1.85", "gap_at_Γ_eV": {"r²SCAN+rVV10": 1.16, "PBE0-D3(BJ)": 2.35}}, "atoms_about_M_at_the_top_Å": "Se(M) 0.00 0.00 0.00; O(Y) 0.98 1.10 -1.04; H 0.98 0.68 -1.93; Se -2.12 1.11 -0.79; Se(X) 2.82 -0.79 1.02; Se 0.47 3.52 0.55; H(H) 3.68 0.32 0.55; Ge 3.62 -2.15 -0.78; Se 5.20 2.16 -0.55", "rates": {"25 °C": {"log10_prefactor_per_s": 13.1, "log10_rate_once_there_per_s": -32.5, "log10_rate_at_1_bar_per_s": -32.7, "its_range_over_the_methods": [-35.8, -25.3], "free_energy_of_reaction_eV": 1.65}, "400 °C": {"log10_prefactor_per_s": 12.1, "log10_rate_once_there_per_s": -8.1, "log10_rate_at_1_bar_per_s": -11.6, "its_range_over_the_methods": [-13.2, -8.5], "free_energy_of_reaction_eV": 2.2}, "900 °C": {"log10_prefactor_per_s": 11.8, "log10_rate_once_there_per_s": 0.2, "log10_rate_at_1_bar_per_s": -4.4, "its_range_over_the_methods": [-5.4, -2.6], "free_energy_of_reaction_eV": 2.87}}}}, {"cell": 4, "atoms_M_and_X": [96, 67], "chosen_for": "being typical", "no_result": "r²SCAN+rVV10 gave no result here. The search hadn't ended after 101 DFT calculations."}], "run_times": ["r²SCAN+rVV10 relaxation of the film alone, in VASP, 5 runs (102 atoms): 829 to 2,407 s each on 16 vCPUs (AMD EPYC, Intel Xeon).", "a search for the reaction's paths with the learned potential PET-MAD and D3(BJ), 5 runs (105 atoms): 1,914 to 7,422 s each on 8 vCPUs (AMD EPYC).", "r²SCAN+rVV10 search for the saddle and its two sides, in VASP, with the learned potential PET-MAD choosing the steps, 8 runs (105 atoms): 11,004 to 29,010 s each on 16 vCPUs (AMD EPYC, Intel Xeon).", "r²SCAN+rVV10 relaxation of the products, in VASP, with the learned potential PET-MAD choosing the steps, 7 runs (105 atoms): 663 to 1,992 s each on 16 vCPUs (AMD EPYC, Intel Xeon).", "single points in r²SCAN+rVV10, then rev-vdW-DF2, then r²SCAN, then PBE0-D3(BJ), in VASP, 25 runs (3 to 105 atoms): 158 to 10,280 s each on 16 vCPUs (AMD EPYC, Intel Xeon).", "r²SCAN+rVV10 vibrations of the reacting atoms, by finite differences, in VASP, 24 runs (102 to 105 atoms): 1,643 to 8,614 s each on 16 vCPUs (AMD EPYC, Intel Xeon).", "r²SCAN+rVV10 single points with no spin, opposed spins and as a triplet, in VASP, 12 runs (105 atoms): 1,520 to 3,296 s each on 16 vCPUs (AMD EPYC, Intel Xeon).", "r²SCAN+rVV10 relaxation of the film once the gas is taken out, in VASP, with the learned potential PET-MAD choosing the steps, 6 runs (102 atoms): 602 to 1,360 s each on 16 vCPUs (AMD EPYC, Intel Xeon).", "r²SCAN+rVV10 single points with no spin, as a triplet and with opposed spins on the triplet's largest moments, in VASP (105 atoms): 3,013 s on 16 vCPUs (AMD EPYC).", "r²SCAN+rVV10 relaxation and vibrations of the free gas, in VASP (3 atoms): 507 s on 16 vCPUs (Intel Xeon)."]}